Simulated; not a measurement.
{"formula": "Na3CrCl6", "space_group": "P-31c", "property": "lattice thermal conductivity", "of": {"temperature_K": 300}, "method": {"name": "the phonons' Boltzmann equation with three-phonon, four-phonon and isotope scattering but none by spins, and wave-like tunnelling between branches, on forces from r²SCAN+U", "program": "The DFT code, phono3py 4.13 and FourPhonon 1.3, with our own scripts for the force constants", "known_error": "In our test of r²SCAN near 300 K on 7 crystals with such strongly damped phonons, it was typically a factor of 1.4 from the measured value, and mostly too low. None of those was a metal or a magnet, or held hydrogen."}, "notes": ["The crystal is taken as perfectly ordered, and any mixing of its elements on one kind of site, as in a solid solution, would usually lower the conductivity, and greatly if their masses differ widely.", "The conductivity is a mean over directions, for the perfect lattice as it is at 0 K, whether or not that survives to this temperature.", "The force constants were fitted to the forces in 70 randomly displaced supercells, with Born charges found by perturbation theory with PBEsol+U, on the crystal as relaxed in that, with a U of 2.8 eV on Cr.", "The forces are those of the ferromagnetic state that was calculated, at 0 K. Heat that the spins carry is left out, and so is their scattering of phonons. That scattering would lower the lattice's part, above all where the spins are disordered. In our test at 300 K, MnF₂, MnO and MnTe, and NiO and Fe₂O₃ with a U, came out at 0.7 to 1.4 times their measured conductivities, but Cr₂O₃ at 3.4 times.", "The strongest bonds set the cubic forces' share, which says little of a loosely held atom.", "The carriers' medians are weighted by the heat that each mode carries, and that of the free path needn't be the product of the other two. These medians follow whichever modes still carry the heat, so more scattering can raise them.", "Branches are counted from the lowest at each wavevector.", "The phonons' mesh has 405 wavevectors, and a listed mode's share of the heat is that of all its equivalent wavevectors together. The modes nearest Γ also stand for the longer waves that the mesh misses, so their shares, and those of the lowest frequencies, depend on the mesh. The four-phonon rates are sampled at random, so the lifetime and share of a mode that is scattered mostly that way can be far off.", "Tunnelling between branches is in the conductivity, and is left out of the shares of the heat and of the medians.", "An element's sites are numbered in the order in which the structure lists them.", "The heat capacity and the diffusivity too are the vibrations' alone.", "Wavevectors q are in the reciprocal axes of the conventional cell.", "The remaining notes are on the crystal's structure and ground state.", "In our tests on five chlorides and bromides, the gap in r²SCAN with a U was up to 1.5 eV too narrow.", "r²SCAN+U can choose the wrong magnetic order, or give one to a crystal that really has none."], "caution": "Some of these results are doubtful; see the notes after them.", "values": {"conductivity_W_per_m_K": 0.92, "conductivity_by_axis_W_per_m_K": {"a": 0.88, "b": 0.88, "c": 1.0}, "isotopically_pure_conductivity_W_per_m_K": 0.92, "conductivity_in_100_nm_grains_W_per_m_K": 0.77, "conductivity_by_axis_within_one_100_nm_grain_W_per_m_K": {"a": 0.73, "b": 0.73, "c": 0.85}, "frequency_below_which_heat_is_carried_in_100_nm_grains_cm-1": {"50%": 35, "90%": 131}, "percent_of_heat_by_the_lowest_three_branches_in_100_nm_grains": 58, "lattice_thermal_diffusivity_mm2_per_s": 0.57, "isochoric_heat_capacity_MJ_per_m3_K": 1.61, "heat_carriers": {"median_free_path_nm": 15, "median_speed_km_per_s": 1.8, "median_lifetime_ps": 6.8, "percent_of_heat_capacity_that_carries_half_the_heat": 0.61}, "frequency_below_which_heat_is_carried_cm-1": {"50%": 30, "90%": 120}, "percent_of_heat_by_frequency_cm-1": {"0 to 20": 24, "20 to 40": 41, "40 to 60": 14, "60 to 80": 4, "80 to 100": 4, "100 to 120": 4, "120 to 140": 3, "140 to 160": 2, "over 160": 4}, "percent_of_heat_by_branch": {"1": 21, "2": 23, "3": 23, "4": 5, "5": 4, "6": 3, "7 to 60": 22}, "modes_that_carry_the_most_heat": [{"branch": 2, "at": "q = (1/9, 0, 1/5)", "equivalent_wavevectors": 12, "frequency_cm-1": 17, "speed_km_per_s": 2.0, "lifetime_ps": 35, "percent_of_heat": 8.2}, {"branch": 3, "at": "q = (1/9, 0, 0)", "equivalent_wavevectors": 6, "frequency_cm-1": 24, "speed_km_per_s": 3.7, "lifetime_ps": 18, "percent_of_heat": 8.2}, {"branch": 1, "at": "q = (1/9, 0, 0)", "equivalent_wavevectors": 6, "frequency_cm-1": 11, "speed_km_per_s": 1.8, "lifetime_ps": 46, "percent_of_heat": 4.9}, {"branch": 3, "at": "q = (1/9, 0, 1/5)", "equivalent_wavevectors": 12, "frequency_cm-1": 32, "speed_km_per_s": 3.4, "lifetime_ps": 6.8, "percent_of_heat": 4.5}, {"branch": 1, "at": "q = (1/9, 0, 1/5)", "equivalent_wavevectors": 12, "frequency_cm-1": 17, "speed_km_per_s": 2.0, "lifetime_ps": 18, "percent_of_heat": 4.2}, {"branch": 2, "at": "q = (1/9, 0, 0)", "equivalent_wavevectors": 6, "frequency_cm-1": 14, "speed_km_per_s": 2.2, "lifetime_ps": 25, "percent_of_heat": 4.1}, {"branch": 3, "at": "q = (0, 0, 1/5)", "equivalent_wavevectors": 2, "frequency_cm-1": 21, "speed_km_per_s": 3.7, "lifetime_ps": 28, "percent_of_heat": 4.1}, {"branch": 2, "at": "q = (1/9, 0, 2/5)", "equivalent_wavevectors": 12, "frequency_cm-1": 27, "speed_km_per_s": 2.0, "lifetime_ps": 8.3, "percent_of_heat": 1.6}], "heat_capacity_weighted_anharmonic_linewidth_percent_of_frequency": 5.5, "cubic_forces_at_classical_thermal_displacements_percent_of_harmonic": 23, "four_phonon_percent_of_heat_carrying_phonons_scattering": 15, "tunnelling_percent_of_conductivity": 26}, "structure": {"cell": {"a": 6.801, "c": 12.055}, "sites": [["Na", "2a", 0, 0, 0.25], ["Na", "4f", "1/3", "2/3", 0.5408], ["Cr", "2c", "1/3", "2/3", 0.25], ["Cl", "12i", 0.0562, 0.379, 0.1344]], "relaxed_in": "r²SCAN+U (U = 1 eV on Cr)", "starting_structure": "a calculated one from the Materials Project"}, "ground_state": {"method": "r²SCAN+U", "program": "dft", "energy_above_hull_meV_per_atom": 2, "magnetic_order": "ferromagnetic", "kind_of_order_is_decided_in_this_method": false}, "notes_on_the_results": {"notes": ["The conductivity would be 15% higher without four-phonon scattering, and unchanged in the relaxation-time approximation.", "Our own correction for the longest sound waves, which phono3py's mesh samples poorly, gives 12% of the conductivity.", "The grains' walls are taken to scatter every phonon. The conductivity in grains includes 0.24 W/(m K) of tunnelling, which was calculated again with the walls' scattering added to the modes' widths. The values by axis within one grain include tunnelling.", "Tunnelling isn't calculated again for the mean values without four-phonon scattering and with one isotope of each element, but is held at 0.24 W/(m K).", "By the fitted force constants, the lowest optical mode at Γ is 43 cm⁻¹, with 78% of its kinetic energy on Cl and 13% on Na (13% on Na2); and the lowest mode of the waves that double the cell, at A, is 30 cm⁻¹, moving the atoms mostly perpendicular to c, with 66% of its kinetic energy on Cl, 18% on Na (12% on Na2) and 16% on Cr. Under 40 cm⁻¹ the fit can be off by tens of cm⁻¹, and can hide a weak instability. A mode can be low because its atoms are heavy, so these shares needn't show which atom is held most loosely.", "At 300 K its phonons are strongly damped. Heat then also shifts their frequencies, which is left out, and can change the value by a third or more.", "A separate calculation of its harmonic spectrum, by frozen waves, found no imaginary mode at its own wavevectors.", "The remaining notes are on the crystal's structure and ground state.", "The magnetic order is undecided, since the lowest states are too close to rank with confidence.", "The gap depends on the order: in r²SCAN+U and on the same k-points, another state, with opposed spins and no net moment, has a gap that is 0.05 eV wider."]}, "run_times": {"this_property": ["Drawing of randomly displaced supercells: 2 s on 4 vCPUs (AMD EPYC).", "r²SCAN+U single point, 72 runs (spin-polarised): from 7 s (60 atoms, 2 k-points) to 39 s (100 atoms, 2 k-points) on 16 vCPUs, summing to 21 min.", "r²SCAN+U single point, 2 runs (60 atoms, 1 k-point, spin-polarised): 23 to 24 s each on 4 vCPUs (AMD EPYC).", "PBEsol+U single point, 2 runs (20 atoms, spin-polarised): 15 s (32 k-points) and 28 s (96 k-points) on 4 vCPUs (AMD EPYC).", "PBEsol+U relaxation (20 atoms, 32 k-points, spin-polarised, 4 steps): 14 s on 16 vCPUs (AMD EPYC).", "PBEsol+U single point with band energies, 2 runs (20 atoms, 96 k-points, spin-polarised): 15 s (bands at 25 k-points) and 15 s (bands at 14 k-points) on 16 vCPUs (AMD EPYC).", "PBEsol+U DFPT permittivity and Born charges with their ground state (20 atoms, 48 k-points, further k-points of its own for the field's response, spin-polarised): 40 s on 16 vCPUs (AMD EPYC).", "phono3py and FourPhonon, phonon Boltzmann transport with three-phonon scattering and randomly sampled four-phonon processes, after a fit of force constants to given forces (20 atoms, 405 three-phonon q-points): 10 min on 16 vCPUs (AMD EPYC).", "Together these used 8.7 vCPU-hours."]}}